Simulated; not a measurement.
{"formula": "ZrAuIn", "space_group": "F-43m", "property": "point defect", "of": {"defect": "Zr vacancy"}, "method": {"name": "r²SCAN supercell at one k-point, searched from several starting structures in PBEsol, corrected for its size, and set against HSE06's band edges", "program": "VASP 6.6.1, with our DFT code for the band edges and the permittivity, and pydefect 0.10.1 for the correction"}, "notes": ["The remaining notes are on the crystal's structure and ground state.", "In an intermetallic compound, boride, carbide or silicide of a transition metal, the gap in r²SCAN can be too wide as well as too narrow.", "With spin–orbit coupling a gap in r²SCAN is usually too narrow, so it needn't be nearer the real one than the gap without."], "caution": "Some of these results are doubtful; see the notes after them.", "structure": {"cell": {"a": 6.467}, "sites": [["Zr", "4a", 0, 0, 0], ["Au", "4c", 0.25, 0.25, 0.25], ["In", "4b", 0.5, 0.5, 0.5]], "relaxed_in": "r²SCAN", "starting_structure": "a calculated one from the Materials Project"}, "values": {"host_band_gap_eV": 0.68, "stable_charges": null, "transition_levels": [{"charges": "0/-1", "above_valence_band_eV": 0.19, "below_conduction_band_eV": 0.49, "kind": "probably a shallow acceptor"}, {"charges": "-1/-2", "above_valence_band_eV": null, "below_conduction_band_eV": null}, {"charges": "-2/-3", "above_valence_band_eV": null, "below_conduction_band_eV": null}], "formation_energy_with_fermi_level_at_valence_band_top_eV": {"0": 3.71, "-1": 3.89, "-2": null, "-3": 4.62, "-4": 5.39}, "formation_energy_with_fermi_level_in_mid_gap_eV": null, "growth_for_these_energies": {"favours_the_defect": "most", "chemical_potentials_from_elements_at_0_K_eV": {"Zr": -1.21}, "in_equilibrium_with": ["solid AuIn₂ from the Materials Project", "solid ZrAu₂ from the Materials Project"]}, "opposite_growth": {"chemical_potentials_from_elements_at_0_K_eV": {"Zr": -0.24}, "in_equilibrium_with": ["solid Zr₂Au₂In from the Materials Project", "solid ZrIn from the Materials Project"], "adds_to_formation_energy_eV": 0.96}, "unpaired_electrons": {"0": 2, "-1": 3, "-2": 2, "-3": 1}}, "ground_state": {"method": "r²SCAN", "program": "our DFT code", "energy_above_hull_meV_per_atom": 0, "magnetic_order": "none"}, "notes_on_the_results": {"notes": ["Charges from +2 to −4 were calculated, in a supercell of 48 atoms whose images lie 11.2 Å apart. There, at one mean-value k-point, away from Γ, VASP relaxed 17 defect structures with PBEsol, and then, with r²SCAN, the best at each charge that the defect held. A relaxation stops, often at its first step in the second functional, once it is predicted to gain under 4 meV more in the first or 8 meV in the second, and that gain is counted. One that runs out of steps may have up to 50 meV left. The size correction (after Kumagai and Oba) uses a static permittivity of 24.", "Aligned by the mean electrostatic potential, HSE06's valence-band top lies 0.16 eV below r²SCAN's, and its conduction-band bottom 0.07 eV below r²SCAN's, whose gap is 0.59 eV with the supercell's settings. These values leave out spin–orbit coupling, which narrows the ground state's gap by 0.12 eV. Unless it is said below, a deep level stays put while those edges move, so its depth changes by that edge's shift.", "At a charge of 0 and −1 the hole has a wide orbital made of the band's own states, so that hole's energy is counted from the valence-band top, and moves with it from r²SCAN to HSE06.", "At a charge of 0, with two unpaired electrons, its 4 nearest Au (at first 2.80 Å away) move about 0.1 Å outwards, and its 6 nearest In (at first 3.23 Å away) move about 0.1 Å inwards. At a charge of −1, with three unpaired electrons, its 4 nearest Au (at first 2.80 Å away) move about 0.1 Å outwards, and its 6 nearest In (at first 3.23 Å away) move about 0.1 Å inwards. At a charge of −3, with one unpaired electron and 35% of the atoms' spin on five Zr, its 4 nearest Au (at first 2.80 Å away) move about 0.15 Å outwards, and its 6 nearest In (at first 3.23 Å away) move about 0.15 Å inwards.", "The following capture's numbers are only for information, and aren't settled, since the energy of one of its two charges isn't. At a charge of −2 the defect can capture an electron from the conduction-band bottom, which frees 0.36 eV. The atoms then move, by 1.1 amu^½ Å in mass-weighted distance, and give 0.04 eV to phonons, so the emission peaks at 0.32 eV. Of that relaxation, 0.02 eV is the correction for the cell's size, mostly for the ions' polarisation beyond it. The motion and its forces are only those within the cell. They relax too little within the cell for the phonons' energy to be told from noise, but by a classical estimate the band is 0.10 eV wide at half its height at 300 K. As it came, that energy is 19 meV, for a Huang–Rhys factor of 2.0, which is only for information. The two states' parabolas cross 0.70 eV up, which is the classical barrier to capture without light. Any error in HSE06's gap passes into these energies. This capture is at the level (−2/−3), 0.32 eV above the valence-band top and 0.36 eV below the conduction-band bottom. That isn't among the levels above, since the state at a charge of −2 misses being stable by 0.04 eV where it comes nearest. In that state, with two unpaired electrons, its 4 nearest Au (at first 2.80 Å away) move about 0.1 Å outwards, and its 6 nearest In (at first 3.23 Å away) move about 0.1 Å inwards.", "These further numbers aren't settled. A state at a charge of +1 isn't counted, since a carrier is too loosely held for this method to be trusted on its energy. If it is counted, then by r²SCAN's own states, at +2, +1, 0, −1, −2, −3 and −4, (+1/0) lies 0.08 eV above the valence-band top. A carrier in a wide orbital is counted from its band edge there, and moves with it from r²SCAN to HSE06. The energy of so spread a hole depends on the cell. At its one k-point, the perfect crystal's highest filled level lies 0.14 eV below the valence-band top.", "The charge −2 may be stable, since it gives way only to a state with a further hole in a wide orbital, which so small a cell favours. So its energy and levels aren't settled. That charge may be the lowest in mid-gap, so the energy there isn't settled.", "These numbers aren't settled, and are only for information. The charges that came out stable are 0, −1 and −3. With the Fermi level at the valence-band top, the formation energy came out at 4.30 eV at a charge of −2. Counted from the valence-band top, the runs put the level (−1/−3) at 0.36 eV. In mid-gap the formation energy came out at 3.55 eV.", "The level (0/−1) is probably shallow, since nearly all of its depth is the correction for the cell's size. The size correction reaches 2.4 eV, so the energy at a charge of −3 and −4 is less sure. Each charge's spin was chosen at a k-point that splits degenerate levels, and in PBEsol unless another came close there, so a higher one may be the true one."], "on_the_method": {"known_error": "This sort of defect wasn't checked systematically, but donors' levels deeper than 0.1 eV were 0.4 eV from measured ones on average, and anion vacancies' 0.6 eV; formation energies were 0.5 eV off for Schottky and Frenkel pairs, nearly all in halides, and a like calculation of neutral oxygen vacancies was 0.8 eV off."}}, "run_times": {"this_property": ["Our DFT code, r²SCAN single point (3 atoms, 5×5×5 k-mesh): 4 s on 4 vCPUs (AMD EPYC).", "Our DFT code, HSE06 single point with band energies (3 atoms, 6×6×6 k-mesh, bands at 1 k-point): 14 s on 16 vCPUs (AMD EPYC).", "Our DFT code, r²SCAN single point with band energies (3 atoms, 7×7×7 k-mesh, bands at 4 k-points): 5 s on 4 vCPUs (AMD EPYC).", "Our DFT code, r²SCAN DFPT Γ-point phonons, permittivity and Born charges with their ground state (3 atoms, 8×8×8 k-mesh, further k-points of its own for the field's response): 15 s on 4 vCPUs (Intel Xeon 6975P-C).", "pydefect, finite-size charge corrections, 23 runs: 2 s each on 4 vCPUs (AMD EPYC), summing to 46 s.", "Its runs, timed or not, include those on the perfect crystal, and any on an element, but not those behind its hull of competing phases."]}}